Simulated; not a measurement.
{"formula": "Zr2Cu2In", "space_group": "Cmmm", "property": "relaxed structure and formation energy", "method": {"name": "r²SCAN", "program": "dft", "known_error": "On alloys and other crystals with few anions or none in our tests, it missed measured formation enthalpies by 0.05 eV per atom and volumes by 1.5% on average. Its competing phases and elements may have used any of our builds. Put on one zero, their energies agreed within 0.13 meV per atom in nine of ten, but about one magnetic run in fifty ended in another state."}, "notes": ["A learned potential took the relaxation's first steps, and DFT finished it. No distortion of lower symmetry was looked for, except any that an order of spins or orbitals brings, so the crystal may be unstable against one.", "The hull is built from a list of measured and predicted phases of these elements, in the same method. Most of those were relaxed by a learned potential and then loosely by DFT, which in a few left the potential's cell as it was.", "In our tests the cohesive energies of 22 transition metals missed by 0.4 eV per atom on average, and a compound carries its elements' errors in proportion.", "The states at the Fermi level are averaged over about 0.1 eV.", "The formation energy is relative to ω-Zr (lower in r²SCAN than its usual form), fcc Cu and tetragonal In."], "caution": "Some of these results are doubtful; see the notes after them.", "values": {"formation_energy_eV_per_atom": -0.298, "energy_above_hull_meV_per_atom": 46, "cohesive_energy_eV_per_atom": 4.61, "band_gap_eV": 0.0, "states_at_fermi_level_per_eV_per_atom": 0.53, "unenhanced_sommerfeld_coefficient_mJ_per_K2_per_mol_of_atoms": 1.24, "density_g_per_cm3": 7.77, "volume_Å3_per_atom": 18.13, "magnetic_order": "antiferromagnetic", "kind_of_order_is_decided_in_this_method": true, "net_moment_μB_per_formula_unit": 0.0, "dimensions_of_bonding": 3, "is_polar": false, "nearest_neighbours_Å": {"Cu–Cu": 2.46, "Cu–In": 2.67, "Zr–Cu": 2.77}, "neighbours": {"Zr": "6 Cu (2 at 2.77 and 4 at 2.78 Å), 4 In at 3.19 Å and 3 Zr (2 at 3.29 and 1 at 3.57 Å)", "Cu": "2 Cu at 2.46 Å, 1 In at 2.67 Å and 6 Zr (2 at 2.77 and 4 at 2.78 Å)", "In": "2 Cu at 2.67 Å (180° apart), 8 Zr at 3.19 Å and 2 In at 3.29 Å [cuboctahedron]"}, "lowest_mixture_of_other_formulas": [{"formula": "Zr3Cu8", "space_group": "Pnma", "share_of_atoms": 0.55, "formation_energy_eV_per_atom": -0.181, "structure_is_from": "the Materials Project"}, {"formula": "ZrIn", "space_group": "P4/mmm", "share_of_atoms": 0.25, "formation_energy_eV_per_atom": -0.434, "structure_is_from": "the Materials Project"}, {"formula": "Zr5In3", "space_group": "I4/mcm", "share_of_atoms": 0.2, "formation_energy_eV_per_atom": -0.375, "structure_is_by_analogy": true}], "energy_above_that_mixture_meV_per_atom": -15}, "structure": {"cell": {"a": 4.126, "b": 13.363, "c": 3.288}, "sites": [["Zr", "4i", 0, 0.1337, 0], ["Cu", "4j", 0, 0.3004, 0.5], ["In", "2c", 0.5, 0, 0.5]], "relaxed_in": "r²SCAN", "before_relaxation": {"source": "a calculated one, made by putting other elements into a structure from the Materials Project or the Crystallography Open Database and relaxing it with the learned potential PET-OMat", "space_group": "Cmmm", "cell": {"a": 4.264, "b": 13.547, "c": 3.143}, "sites": [["Zr", "4i", 0, 0.1285, 0], ["Cu", "4j", 0, 0.299, 0.5], ["In", "2c", 0.5, 0, 0.5]]}}, "notes_on_the_results": {"notes": ["The crystal lies 46 meV per atom above another structure of this formula, one from OQMD in space group P4_2/mnm. That structure has a formation energy of −0.344 eV per atom and 17.8 Å³ per atom, and is listed with 20 atoms in its primitive cell. On its own mesh of k-points, that structure's gap is zero in r²SCAN.", "DFT often gives a metal weak moments that the real one lacks, so this one's may not be real."]}, "run_times": {"relaxation_and_ground_state": ["The learned potential PET-MAD, first guess at the structure, which DFT may not use (5 atoms): 14 s on 4 vCPUs (AMD EPYC).", "r²SCAN single point, 13 runs: from 4 s (5 atoms, 384 k-points, light settings) to 4.0 min (10 atoms, 192 k-points, spin-polarised, light settings) on 4 vCPUs, summing to 7.7 min.", "r²SCAN single point, 3 runs (10 atoms, 192 k-points, spin-polarised, light settings): 7 to 13 s each on 16 vCPUs, summing to 27 s.", "r²SCAN relaxation, 2 runs (spin-polarised): 19 s (10 atoms, 480 k-points, 5 steps) and 20 s (5 atoms, 432 k-points, 7 steps) on 16 vCPUs.", "r²SCAN single point with band energies (10 atoms, 480 k-points, bands at 234 k-points, spin-polarised): 92 s on 4 vCPUs (Intel Xeon Platinum 8488C).", "Together these used 56 vCPU-minutes."]}}